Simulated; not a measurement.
{"formula": "MgCr3O9", "space_group": "Cc", "property": "orbital make-up of the electronic states", "method": {"name": "r²SCAN+U (U = 1 eV on Cr), with Löwdin's projections of the states", "program": "our DFT code", "known_error": "In our tests on eleven compounds of Cr to Ni, VASP's U, which acts on other orbitals than our DFT code's, gave the d states 1 to 9 points more of the valence edge, in one made the lowest empty state another band's, and moved the d states' centre up by up to 0.4 eV and the anion's p down by up to 0.6 in the five where those were compared, while another choice of orbitals often changes a share by 10 to 60% of itself."}, "notes": ["Our DFT code projects the states on free atoms' orbitals, made orthogonal by Löwdin's method, and our own script averages over energy, so counts and shares are approximate.", "A shell's centre is the mean energy of the middle 80% of its filled states, over all its element's atoms, and its marks are the means around their 10% and 90% points. Its count includes its share of the bonds, so a formally empty shell has one too.", "What a shell has below the lowest energy that is counted, as in the 2s bands of N, O and F, is left out, so its count can be short.", "Energies are from the valence-band top, and states are counted down to −12 eV. A shell may have gaps between its marks, so its centre is a mean and needn't be a level. Weight in a distant band can pull a mark far out, and the centre too.", "The U lowers the filled states of the shell that it acts on and raises the empty ones, so these figures depend on its size.", "The shares of the highest filled and the lowest empty state are means over any states that are degenerate with them. Those within 0.3 eV can differ, since a flatter band nearby can outweigh that state.", "The rest of the states lies in shells that aren't named, such as most elements' outer s, or in no orbital, as between the atoms. Most metals' empty p shells aren't projected on, so their neighbours' counts and shares take in part of that weight.", "The remaining notes are on the crystal's structure and ground state.", "r²SCAN+U can choose the wrong magnetic order, or give one to a crystal that really has none."], "caution": "The crystal's structure or ground state is in some doubt; see the notes after the results.", "values": {"filled_shells": {"Cr 3d": {"electrons_per_atom": 3.9, "centre_eV": -4.84, "lower_mark_eV": -6.2, "upper_mark_eV": -1.6}, "O 2p": {"electrons_per_atom": 4.7, "centre_eV": -3.78, "lower_mark_eV": -5.9, "upper_mark_eV": -2.0}}, "shares_within_0.3_eV_of_the_valence_band_top_percent": {"Cr 3d": 54, "O 2p": 41, "the rest": 5}, "shares_within_0.3_eV_of_the_conduction_band_bottom_percent": {"Cr 3d": 58, "O 2p": 37, "the rest": 6}, "shares_of_the_highest_filled_state_percent": {"Cr 3d": 52, "O 2p": 44, "the rest": 4}, "shares_of_the_lowest_empty_state_percent": {"Cr 3d": 56, "O 2p": 38, "the rest": 6}}, "structure": {"cell": {"a": 14.083, "b": 6.936, "c": 10.163, "beta": 126.91}, "sites": [["Mg", "4a", 0, 0.2337, 0], ["Cr", "4a", 0.1297, 0.4167, 0.8209], ["Cr", "4a", 0.2606, 0.0494, 0.7687], ["Cr", "4a", 0.3686, 0.3981, 0.6799], ["O", "4a", 0.0296, 0.342, 0.8394], ["O", "4a", 0.0873, 0.4638, 0.1574], ["O", "4a", 0.1438, 0.0447, 0.1061], ["O", "4a", 0.2301, 0.4429, 0.4925], ["O", "4a", 0.2238, 0.2151, 0.8529], ["O", "4a", 0.3397, 0.1154, 0.4012], ["O", "4a", 0.3443, 0.1567, 0.7219], ["O", "4a", 0.3878, 0.4639, 0.3212], ["O", "4a", 0.4733, 0.3916, 0.659]], "relaxed_in": "r²SCAN+U (U = 1 eV on Cr)", "starting_structure": "a calculated one from the Alexandria database"}, "ground_state": {"method": "r²SCAN+U", "program": "our DFT code", "energy_above_hull_meV_per_atom": 113, "magnetic_order": "antiferromagnetic"}, "notes_on_the_results": {"notes": ["The remaining notes are on the crystal's structure and ground state.", "The electrons with a U may settle in several states, and this is the lowest that a search found in this cell.", "In our tests on oxides of tetravalent or pentavalent Cr, so narrow a gap in r²SCAN with a U was typically a quarter of HSE06's. So it may be several times too narrow, though the only one that we could set against measurement was too wide."]}, "run_times": {"this_property": ["Our DFT code, r²SCAN+U single point with density of states (26 atoms, 5×5×5 k-mesh, 10×10×10 k-mesh for the density of states, spin-polarised): 12 min on 16 vCPUs (AMD EPYC)."]}}